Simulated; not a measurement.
{"formula": "K3Sn2Br7", "space_group": "I4/mmm", "property": "effective masses", "method": {"name": "r²SCAN+rVV10 without spin–orbit coupling or phonons, as the bare bands' conductivity masses, averaged over each edge's carriers at 300 K", "program": "The DFT code and BoltzTraP2 26.3.1", "known_error": "In our tests against HSE06 with spin–orbit coupling, r²SCAN's mean masses were 8% off for the electrons of 12 semiconductors and 13% off for the holes of nine, which were mostly too light."}, "notes": ["A carrier's mass is the harmonic mean over directions.", "The distance to the next band is the least at one k-point, among the states within 0.1 eV of the edge.", "Spin–orbit coupling on its heavy atoms can change the masses markedly.", "Values are capped at 50 mₑ. A heavier mass is only rough, and the interpolation's noise can make it far too light.", "Coordinates of k are in the reciprocal axes of the conventional cell.", "The remaining notes are on the crystal's structure and ground state.", "With spin–orbit coupling a gap in r²SCAN+rVV10 is usually too narrow, so it needn't be nearer the real one than the gap without."], "caution": "The crystal's structure or ground state is in some doubt; see the notes after the results.", "structure": {"cell": {"a": 5.747, "c": 27.73}, "sites": [["K", "2a", 0, 0, 0], ["K", "4e", 0, 0, 0.1771], ["Sn", "4e", 0, 0, 0.3933], ["Br", "2b", 0, 0, 0.5], ["Br", "4e", 0, 0, 0.2915], ["Br", "8g", 0, 0.5, 0.1021]], "relaxed_in": "r²SCAN+rVV10", "starting_structure": "a calculated one from the Alexandria database"}, "values": {"electron_mass_mₑ": 0.26, "electron_masses_by_direction_mₑ": {"in the ab plane": 0.17, "along c": 13}, "electron_density_of_states_mass_mₑ": 0.83, "effective_density_of_conduction_states_at_300_K_per_cm3": 1.9e+19, "conduction_bottom_at": "zone-boundary point k = (0.5, 0.5, 0)", "distance_to_the_next_conduction_band_eV": 0.0, "hole_mass_mₑ": 0.14, "hole_masses_by_direction_mₑ": {"in the ab plane": 0.096, "along c": "over 50"}, "hole_density_of_states_mass_mₑ": 0.43, "effective_density_of_valence_states_at_300_K_per_cm3": 7e+18, "valence_top_at": "zone-boundary point k = (0.5, 0.5, 0)", "distance_to_the_next_valence_band_eV": 0.47}, "ground_state": {"method": "r²SCAN+rVV10", "program": "dft", "energy_above_hull_meV_per_atom": 92, "magnetic_order": "none"}, "notes_on_the_results": {"notes": ["Holes, whose edge lies at the zone-boundary point k = (0.5, 0.5, 0): 0.096 mₑ in the ab plane and over 69000 along c, with a harmonic mean of 0.14. Their density-of-states mass, with all bands and valleys, is 0.43 mₑ. At the edge's own wavevector, the next band lies 0.49 eV lower. Among the states within 0.1 eV of the edge, that vertical distance falls to about 0.47 eV.", "The remaining notes are on the crystal's structure and ground state.", "At its size, the gap in r²SCAN+rVV10 is typically 20 to 40% too narrow, by our tests, and can be under half the real one."]}, "run_times": {"this_property": ["r²SCAN+rVV10 single point with band energies, 6 runs (12 atoms, 64 k-points): from 7 s (bands at 20 k-points) to 58 s (bands at 320 k-points) on 16 vCPUs (Intel Xeon), summing to 2.6 min.", "r²SCAN+rVV10 single point with band energies (12 atoms, 64 k-points, bands at 1 k-point): 20 s on 4 vCPUs (Intel Xeon).", "BoltzTraP2, band interpolation and Boltzmann transport (12 atoms, 6 bands, 467 irreducible k-points): 11 s on 4 vCPUs (AMD EPYC).", "Together these used 44 vCPU-minutes."]}}